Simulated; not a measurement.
{"formula": "HfMn4B2", "space_group": "Cmmm", "property": "magnetic ground state among collinear orders", "method": {"name": "r²SCAN", "program": "dft", "known_error": "On metals of V to Ni other than oxides and halides in our tests, it told rightly whether a magnet has a net moment or is an antiferromagnet in 82 of 96, made strong magnets' net moments 14% too large on average, and gave moments to 13 of 22 that have no magnetic order. Its competing phases and elements may have used any of our builds. Put on one zero, their energies agreed within 0.13 meV per atom in nine of ten, but about one magnetic run in fifty ended in another state."}, "notes": ["The moments are spins alone, and a site's is that within a sphere whose radius is about 0.4 of its atom's shortest bond.", "A label such as Mn1 counts that element's sites, in the structure's order.", "The values with spin–orbit coupling rest on a further run, with no atom moved and the spins started along c. All the others leave it out.", "Plain r²SCAN's moments in the antiferromagnetic metals that we tested were about right where the measured ones are large, but 1 to 2 μB too high where those are about 2 μB or less. Plain r²SCAN also gives moments, small or large, to many metals that have no magnetic order."], "caution": "Some of these results are doubtful; see the notes after them.", "structure": {"cell": {"a": 3.371, "b": 13.238, "c": 3.582}, "sites": [["Hf", "2a", 0, 0, 0], ["Mn", "4i", 0, 0.3265, 0], ["Mn", "4j", 0, 0.1758, 0.5], ["B", "4j", 0, 0.4328, 0.5]], "relaxed_in": "r²SCAN", "starting_structure": "a calculated one from the Alexandria database"}, "values": {"magnetic_order": "antiferromagnetic", "kind_of_order_is_decided_in_this_method": true, "net_moment_μB_per_formula_unit": 0.0, "site_moments_μB": {"Mn1": [2.86, -2.86], "Mn2": [2.28, -2.28]}, "with_spin_orbit": {"sizes_of_spin_moments_μB": {"Mn": {"from": 2.28, "to": 2.87}}}, "without_it_on_the_same_k_points": {"sizes_of_spin_moments_μB": {"Mn": {"from": 2.28, "to": 2.87}}}, "list_of_orders": [{"order": "the ground state's order (spins opposed in all of the Mn1–Mn2 pairs at 2.46 Å, none of the Mn2–Mn2 pairs at 2.59 Å and all of the Mn1–Mn1 pairs at 4.59 Å)", "energy_meV_per_magnetic_atom": -221}, {"order": "spins opposed in all of the Mn1–Mn2 pairs at 2.46 Å, none of the Mn2–Mn2 pairs at 2.59 Å and none of the Mn1–Mn1 pairs at 4.59 Å", "energy_meV_per_magnetic_atom": -148}, {"order": "spins opposed in all of the Mn1–Mn2 pairs at 2.46 Å, all of the Mn2–Mn2 pairs at 2.59 Å and all of the Mn1–Mn1 pairs at 4.59 Å", "energy_meV_per_magnetic_atom": -147}, {"order": "parallel spins", "energy_meV_per_magnetic_atom": 0}]}, "ground_state": {"method": "r²SCAN", "program": "dft", "energy_above_hull_meV_per_atom": 108}, "notes_on_the_results": {"notes": ["By their coarse meshes of k-points, the list's energies can be several meV off.", "Spins are opposed in all of the Mn1–Mn2 pairs at 2.46 Å and in none of the Mn2–Mn2 pairs at 2.59 Å.", "This is the lowest state found from 40 collinear starts. The list's distances and energies, per Mn, are from rougher runs with fewer k-points, on one structure close to the final one. With the two compared states relaxed and with the full k-points, this state lies 182 meV per Mn below parallel spins. The list leaves out further states, from −106 up."]}}